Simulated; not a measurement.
{"formula": "TiV2Al4", "space_group": "I4/mmm", "property": "plasma frequency and Fermi velocity", "method": {"name": "r²SCAN", "program": "The DFT code and BoltzTraP2 26.3.1", "known_error": "In our tests on 28 metals, its plasma frequencies missed the measured ones by 13% in the median and were mostly too high, most of all in the magnets Fe and FeSn, at 1.7 and 2.6 times the measured."}, "notes": ["BoltzTraP2 interpolated the bands from 1188 irreducible k-points. The sums over the Fermi surface are at 300 K, without spin–orbit coupling. The plasma frequency is Drude's, unscreened. All electrons are taken to have one mean free path λ, which isn't calculated. Correlations that make electrons heavier are left out."], "values": {"plasma_frequency_eV": 1.93, "rms_fermi_velocity_1e5_m_per_s": 2.5, "resistivity_times_mean_free_path_1e-16_ohm_m2": 35.4, "lowest_plasma_frequency_eV": 1.93, "highest_plasma_frequency_eV": 1.94, "resistivity_times_mean_free_path_along_best_axis_1e-16_ohm_m2": 35.0, "resistivity_times_mean_free_path_along_worst_axis_1e-16_ohm_m2": 35.7}, "structure": {"cell": {"a": 6.459, "c": 5.072}, "sites": [["Ti", "2a", 0, 0, 0], ["V", "4d", 0, 0.5, 0.25], ["Al", "8h", 0.3004, 0.3004, 0]], "relaxed_in": "r²SCAN", "starting_structure": "a calculated one from the Alexandria database"}, "ground_state": {"method": "r²SCAN", "program": "dft", "energy_above_hull_meV_per_atom": 71, "magnetic_order": "none"}, "notes_on_the_results": {"notes": ["The plasma frequency is 1.93 eV in the ab plane and 1.94 along c, with a root mean square of 1.93. On their own k-mesh, these sums have 0.35 states per eV and atom at the Fermi level.", "The resistivity times λ is 35.7 × 10⁻¹⁶ Ω m² in the ab plane and 35.0 along c, with a harmonic mean of 35.4."]}, "run_times": {"this_property": ["r²SCAN single point with band energies, 2 runs (7 atoms, 8×8×8 k-mesh): 9 s (bands at 75 k-points) and 11 s (bands at 196 k-points) on 4 vCPUs (AMD EPYC).", "r²SCAN single point with band energies, 5 runs (7 atoms, 8×8×8 k-mesh): from 6 s (bands at 453 k-points) to 10 s (bands at 1,188 k-points) on 16 vCPUs, summing to 36 s.", "BoltzTraP2, band interpolation and Boltzmann transport, 4 runs (7 atoms): from 4 s (5 bands, 75 irreducible k-points) to 15 s (6 bands, 1,188 irreducible k-points) on 4 vCPUs (AMD EPYC), summing to 30 s.", "Together these used 13 vCPU-minutes."]}}